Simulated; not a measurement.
{"defect": "a dangling bond on Si, backed by two Si and one O", "passivant": "H", "place": "0.6 Å into the Si from interface 1, the upper (001) face of Si under SiO₂", "stack": "Al₂O₃/SiO₂ on Si(001)", "model": "The clean cell has 283 atoms and is 10.9 × 10.9 Å in the plane. It repeats 16 Å of Si, 5 Å of amorphous SiO₂, 10 Å of amorphous Al₂O₃ and 5 Å of amorphous SiO₂, with no vacuum. The cell is a periodic stack of 16 Å of Si(001), at its own r²SCAN lattice in the plane, and 10 Å of amorphous Al₂O₃, of about 3.2 g/cm³, with 5 Å of amorphous SiO₂ between them on each side. The channel's two faces have 24 Si–O and 4 Si–H bonds, and 2 Si–Si between their own atoms. The film has just enough oxygen to close every shell. The learned potentials NEP89 and PET-MAD melted the film and cooled it over about 160 ps, with restraints that kept the faces' chosen bonds, the layers and a small dipole, and kept it from crystallising. It was chosen from several such quenches for a clean gap and a weak field in the channel, in r²SCAN. r²SCAN made and undid 12 defects in it, to let it settle, and relaxed its atoms and its period. A real interface has many local structures, and this is only one model.", "method": "Plane-wave PAW DFT in our DFT code, with waves that fade out about a cutoff of 510 eV and end at 561, the one k-point (¼, ¼, ¼) and 0.01 eV of Gaussian smearing. The meta-GGA r²SCAN and the screened hybrid HSE06 each relaxed all the atoms, at a fixed lattice. The learned potential PET-MAD, which knows no charge, relaxed 10 starts of the bare defect and 13 with the passivant, and proposed their forms. Rough neutral single points, and then the relaxed states' orbitals, suggested which charges could be stable with the Fermi level between about -1.6 and 2.7 eV on HSE06's scale below. No charge past ±4 was tried, nor past ±2 in a cell that differs from the clean one only by an O atom or an added H. r²SCAN relaxed the likeliest forms, and any that were built by rule, with the charge +1, 0 or −1 when bare and 0 with the passivant. In each charge that the passivated one held, it also relaxed any new form among the lowest two that another learned potential found from those forms and 32 or more distortions. HSE06 relaxed the lowest of them, and further starts. Each charge's lowest state was then solved again with a free spin and a search for lower electronic states. A charge counts only if it stays at the defect, and its periodic images are removed by this study's own solution of Komsa and Pasquarello's model for layered dielectrics. The single points are only of the charges that HSE06 holds. So small a cell can't show a shallow level. A layer's band edges are calculated apart, in the same functional on a k-mesh, and lined up by the potential at its inner atoms. They are the bulk material's, and lack a thin layer's confinement, though a monolayer's are those of the lone sheet. A crystal's have r²SCAN's shift from spin–orbit coupling, which nothing else has, and a glass's lie in the tails of its bands. No energy has vibrations or temperature.", "known_errors": "Against 10 measured activation energies of H₂'s reaction with dangling bonds and of the H's loss, with zero-point terms, HSE06 was 0.35 eV off on average (16% of their size). That missed our marks, but beat predicting no change between like cases. The others' mean misses were: HISS 0.36 eV (17%), r²SCAN 0.39 eV (18%). At the Si and Ge of a channel, its barriers counted from H₂ in the gas were on average 0.33 eV too low (21%), and its energies to free an H atom 0.48 eV too high (18%). Some of the measured barriers count from H₂ dissolved in the oxide, which could move that first error by 0.1 eV (6%) either way. Those are all in Si, SiGe, SiC or SiO₂, and no other material's, passivant's or step's energy was checked. r²SCAN's anharmonic X–H stretches were on average 2.6% from 12 measured ones, some of them on free surfaces. That failed our check, as it did no better between like cases than predicting no change. Against 10 measured levels of dangling bonds at Si and SiC under SiO₂, HSE06 was 0.58 eV off on average (28% of the gap). That failed our check, as it did no better between like cases than predicting no change. On Si its +1/0 levels were on average 0.31 eV too low (28%), and its 0/−1 levels 0.13 eV too high (12%). On SiC those of a C adatom over a second-layer C, which may not be the measured centre, were 2.01 eV too high (62%). Against 46 measured levels of main-group defects in bulk crystals, placed in the middle of such stacks' channels, HSE06 gave a value for 43, and was 0.13 eV off on average (7% of the gap). That missed our marks, but beat predicting no change between like cases. Against 24 measured levels of transition metals placed likewise, HSE06 was 0.18 eV off on average (13% of the gap). That passed our check. Against 9 measured levels in insulators, which are less surely assigned, HSE06 gave a value for 7, and was 0.54 eV off on average (8% of the insulator's calculated gap), mostly too low. That missed our marks, but beat predicting no change between like cases. Against 36 measured valence offsets at insulators, HSE06 was 0.73 eV off on average (36% of their size), mostly too low. That missed our marks, but beat predicting no change between like cases. HSE06's isotropic hyperfine couplings were a median of 22% from 9 measured ones. That missed our marks, but beat predicting no change between like cases. This stack's HSE06 barrier for holes from Si into amorphous SiO₂, as a mean over its interfaces, is 0.74 eV (17%) under the median of 4 laboratories' measurements. This stack's HSE06 barrier for electrons from the valence edge of Si into amorphous SiO₂, as a mean over its interfaces, is 0.49 eV (12%) under the median of 2 laboratories' measurements. A 4×4 k-mesh moved r²SCAN's formation energies of seven defects by up to 0.03 eV (about 1%) in a stack on Si that is 12 Å wide, and a Si vacancy's by 0.18 eV (about 5%) in one of 11 Å. The search for forms had one round unless the method says two, and it can miss a lower one, above all in a glass. After one round, a harder search put some charge over 0.1 eV lower in r²SCAN in 18 of 70 random defects, by 0.55 eV on average (19% of those formation energies) and up to 1.3. After two, a third round did so in 8 of 50 others, by 0.47 eV on average (23% of those formation energies) and up to 1.0. A state with fewer than two unpaired electrons had our DFT code's light search for lower electronic states, and its standard one lowered none of 180 such states. In 139 defects, VASP's r²SCAN levels on the same structures differed by 0.02 eV on average (0.8% of the first layer's HSE06 gap). In 73 cases drawn at random, a wider search from another seed found a passivated form over 0.1 eV lower in r²SCAN for 21, by up to 3.44 eV (74% of its binding energy). In 69 cases, VASP's r²SCAN binding energy on the same structures differed by 0.03 eV on average (0.5%).", "notes": ["The passivated site is the clean stack's own, which was built round this H.", "In each charge the search preferred forms in which the passivant stays as a cap on that atom. One with other bonds can be lower.", "The lone interstitial: In HSE06's charge +1 it brings the new bonds Si35–H284 and Si44–H284. In HSE06's charge −1 it brings the new bond Si61–H284.", "Bare: At a level outside the gap of Si, one of the two charges would in time give its carrier to those bands. It stays at the defect here, since this thin cell's gap is wider or its own atoms hold it.", "With the passivant: No other charge was run, as no form had an orbital at the defect that could take one in that range. This cell can't show a shallow level.", "With the passivant: The defect may have further levels in its own layer's wider gap, since a charge whose orbital lies in the bands of Si can't be kept on it here."], "conventions": "Edges, levels and orbitals count from each functional's own valence edge of Si, where that layer comes nearest to the bare defect, though a lone interstitial inside that layer counts from the edge at its own place. A built-in field makes that edge vary with depth, which moves any energy that changes the charge. A binding energy is what it takes to remove the passivant, and a reaction energy is negative where passivation gives energy off. An energy at an edge or at mid-gap has the Fermi level there in Si, and each defect in its lowest held charge. Atoms keep their numbers in the clean stack, added ones follow those, and z runs across the layers. Each near atom is at its periodic image nearest the defect, so a bond may cross the cell's edge. An IAO charge is an atom's charge in our DFT code's intrinsic atomic orbitals.", "band_edges_eV": {"HSE06": {"Si": {"valence": 0.0, "conduction": 1.13}, "amorphous SiO₂": {"valence": -3.81, "conduction": 3.66}, "amorphous Al₂O₃": {"valence": -3.42, "conduction": 2.02}}, "HISS": {"Si": {"valence": 0.0, "conduction": 1.41}, "amorphous SiO₂": {"valence": -4.33, "conduction": 4.21}, "amorphous Al₂O₃": {"valence": -3.89, "conduction": 2.62}}, "TASK": {"Si": {"valence": 0.0, "conduction": 1.0}, "amorphous SiO₂": {"valence": -3.61, "conduction": 4.89}, "amorphous Al₂O₃": {"valence": -3.1, "conduction": 3.02}}, "r²SCAN": {"Si": {"valence": 0.0, "conduction": 0.76}, "amorphous SiO₂": {"valence": -3.21, "conduction": 3.15}, "amorphous Al₂O₃": {"valence": -2.81, "conduction": 1.57}}, "G₀W₀ from HSE06, in the bulk crystal, on HSE06's scale, with no like correction to the defect's levels": {"known_error": "G₀W₀'s edges aren't shown to be better than the hybrids'. It has no vertex terms or vibrations, its gap of Si is 1.41 eV, or 26% over the 1.12 measured at room temperature, and a start from r²SCAN made seven crystals' gaps 6 to 15% narrower.", "Si": {"valence": -0.55, "conduction": 0.86}}}, "binding_energy_eV": {"against a free H atom": {"with both in charge 0": {"HSE06": 3.62, "HISS": 3.7, "r²SCAN": 3.65}, "at the valence edge": {"HSE06": 3.42, "HISS": 3.39, "r²SCAN": 3.65}, "at mid-gap": {"HSE06": 3.62, "HISS": 3.7, "r²SCAN": 3.65}, "at the conduction edge": {"HSE06": 3.62, "HISS": 3.7, "r²SCAN": 3.65}}, "against interstitial H, as found at one place 6.5 Å into the Si": {"at the valence edge, where HSE06 gives that the charge +1": {"HSE06": 2.01, "r²SCAN": 2.36}, "at mid-gap, where HSE06 gives that the charge +1": {"HSE06": 2.78, "r²SCAN": 2.74}, "at the conduction edge, where HSE06 gives that the charge −1": {"HSE06": 2.59, "r²SCAN": 2.67}}}, "reaction_energy_at_mid-gap_eV": {"exchanging atoms with H₂ molecules": {"HSE06": -1.36, "HISS": -1.44, "r²SCAN": -1.32}}, "effect on the gap of Si": {"bare, it has a deep level in the gap; with the passivant, it is neutral across the gap": ["HSE06", "HISS"], "bare, it is neutral across the gap; with the passivant, it is neutral across the gap": ["r²SCAN"]}, "lowest_held_charges_as_the_Fermi_level_rises_through_that_gap": {"bare": {"HSE06": ["+1", "0"], "HISS": ["+1", "0"], "TASK": ["0", "−1"], "r²SCAN": ["0"]}, "passivated": {"HSE06": ["0"], "HISS": ["0"], "r²SCAN": ["0"]}}, "charge_transition_levels_eV": {"bare": {"+1/0": {"HSE06": 0.21, "HISS": 0.32, "TASK": -0.15, "r²SCAN": -0.08}, "0/−1": {"HSE06": 1.13, "HISS": 1.48, "TASK": 0.96, "r²SCAN": 0.87}}, "passivated": "No deep level was found."}, "agreement_of_the_functionals": {"spread_of_the_binding_energy_at_mid-gap": "0.08 eV, or 2% of HSE06's binding energy", "all_give_the_reaction_with_the_elements_one_sign": true, "all_give_one_effect_on_the_gap": false}, "bare_at_mid-gap_in_HSE06": [{"charge": "0", "net_spin_moment_mu_B": 1, "atoms": [{"atom": "Si93", "bonds_angstrom": {"O97": 1.639, "Si87": 2.322, "Si82": 2.323}, "bond_angles_degrees": [100.8, 105.3, 112.5], "iao_charge": 0.53, "iao_charge_in_the_clean_stack": 0.69}], "largest_move_of_a_host_atom_angstrom": {"within 5 Å": 0.05, "beyond": 0.08}, "hirshfeld_spins": {"Si93": 0.57}, "hyperfine_couplings_MHz": [{"atom": "Si93", "isotope": "Si-29", "isotropic": -452.4, "principal_values": [-584.0, -388.2, -385.2]}, {"atom": "Si82", "isotope": "Si-29", "isotropic": -31.6, "principal_values": [-47.8, -24.2, -22.6]}, {"atom": "Si87", "isotope": "Si-29", "isotropic": -31.2, "principal_values": [-46.1, -24.6, -23.1]}, {"atom": "O97", "isotope": "O-17", "isotropic": -25.1, "principal_values": [-41.2, -17.4, -16.6]}], "localised_orbitals": [{"eV": -0.19, "spin": "up", "filling": 1.0, "share_on_the_near_atoms": 0.75, "largest_shares": {"Si93": 0.39, "Si82": 0.08, "Si87": 0.08}}], "included_correction_for_periodic_images_eV": 0.0}], "passivated_in_HSE06": [{"charge": "0", "net_spin_moment_mu_B": 0, "atoms": [{"atom": "Si93", "bonds_angstrom": {"H104": 1.484, "O97": 1.634, "Si87": 2.323, "Si82": 2.324}, "bond_angles_degrees": [101.5, 106.0, 109.0, 111.4, 113.9, 113.9], "iao_charge": 0.69, "iao_charge_in_the_clean_stack": 0.69}, {"atom": "H104", "bonds_angstrom": {"Si93": 1.484}, "iao_charge": -0.1, "iao_charge_in_the_clean_stack": -0.1}], "distances_across_the_defect_angstrom": {"Si93–H104": 1.48}, "largest_move_of_a_host_atom_angstrom": {"within 5 Å": 0.0, "beyond": 0.0}, "included_correction_for_periodic_images_eV": 0.0, "near_atoms_angstrom": {"H104": [0.32, 0.3, 0.59], "Si93": [-0.32, -0.3, -0.59], "O97": [-1.35, -1.48, -0.1], "Si87": [1.13, -1.49, -1.96], "Si82": [-1.61, 1.19, -1.83], "O142": [-1.9, -0.71, 2.53], "O105": [2.56, 2.0, 0.76], "O107": [1.99, -2.77, 0.88], "Si92": [-2.54, -2.57, -0.27], "O139": [2.59, 0.05, 2.64], "O218": [-1.58, 1.78, 2.83], "Si96": [2.66, -2.61, -0.61], "Si175": [-1.4, 0.37, 3.61], "Si77": [-0.21, 2.52, -3.15], "Si243": [3.46, 1.11, 1.8], "Si94": [2.93, 2.83, -0.62], "O182": [0.1, 0.01, 4.18], "Si74": [-3.0, -0.21, -3.09], "Si79": [-0.26, -2.97, -3.12]}}], "hydrogen's_vibrations_in_r²SCAN": {"charge": "0", "stretches_with_only_that_bond's_atoms_moving_per_cm": [{"bond": "Si93–H104", "length_angstrom": 1.485, "with_H": {"harmonic": 2201, "anharmonic_fundamental": 2133}, "with_D": {"harmonic": 1583, "anharmonic_fundamental": 1548}}], "harmonic_modes_of_its_H_with_all_other_atoms_held_per_cm": [642, 748, 2165], "their_zero_point_energy_eV": {"H": 0.22, "D": 0.156}}, "run_times": ["r²SCAN relaxation in our DFT code, 5 runs (282 to 283 atoms): 108 to 279 s each on 16 vCPUs (AMD EPYC, Intel Xeon).", "search of the defect's forms with the learned potential PET-MAD, 4 runs (282 to 284 atoms): 271 to 501 s each on 16 vCPUs (AMD EPYC, Intel Xeon).", "r²SCAN single point with a search for lower states in our DFT code, 4 runs (282 to 283 atoms): 109 to 383 s each on 16 vCPUs (AMD EPYC, Intel Xeon).", "r²SCAN rough single points on the proposed forms in our DFT code, 10 runs (282 to 284 atoms): 46 to 187 s each on 16 vCPUs (AMD EPYC 9755, Intel Xeon, Intel Xeon 6975P-C).", "HSE06 relaxation in our DFT code (283 atoms): 501 s on 16 vCPUs (AMD EPYC).", "HSE06 single point with a search for lower states in our DFT code, 5 runs (283 to 284 atoms): 38 to 43 s each on one H100.", "HSE06 relaxation in our DFT code, 3 runs (282 atoms): 23 to 35 s each on one H200.", "HSE06 single point with a search for lower states in our DFT code, 3 runs (282 atoms): 36 to 44 s each on one H200.", "HISS single point with a search for lower states in our DFT code, 4 runs (282 to 283 atoms): 51 to 64 s each on one H200.", "TASK single point with a search for lower states in our DFT code, 4 runs (282 to 283 atoms): 126 to 294 s each on 16 vCPUs (AMD EPYC, Intel Xeon).", "r²SCAN relaxation in our DFT code, 30 runs (283 to 284 atoms): 10 to 25 s each on one H100.", "relaxations with a learned potential, and not DFT, 7 runs (283 to 284 atoms): 5 to 16 s each on one shared H100.", "r²SCAN single point with a search for lower states in our DFT code, 4 runs (283 to 284 atoms): 12 to 14 s each on one H100.", "HSE06 relaxation in our DFT code, 5 runs (283 to 284 atoms): 16 to 40 s each on one H100.", "HISS single point with a search for lower states in our DFT code (283 atoms): 52 s on one H100.", "r²SCAN displacements of hydrogen in our DFT code (283 atoms): 679 s on 16 vCPUs (AMD EPYC 9755)."]}